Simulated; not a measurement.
{"formula": "WAs2", "space_group": "Cmc2_1", "property": "electric field gradients and quadrupole couplings", "method": {"name": "r²SCAN", "program": "dft", "known_error": "In our tests on 74 crystals, 83 quadrupole couplings of various elements lay typically 10% from the measured ones, and within 25% four times in five, though small ones can be far off."}, "notes": ["The gradients are for atoms at rest. Vzz is the tensor's principal value of largest size. A coupling is the size of eQVzz/h, for the isotope's tabulated quadrupole moment Q (Stone, IAEA, INDC(NDS)-0833, 2021). A site's number counts its element's sites in the structure's order.", "Spin–orbit coupling is left out, which can move the gradients at and beside W. In our tests it moved some heavy elements' by next to nothing, and Bi's in Bi₂Se₃ by over half.", "We haven't compared a gradient at W with measurement, so the known error doesn't cover it."], "caution": "Some of these results are doubtful; see the notes after them.", "values": {"sites": {"W": {"Vzz_1e21_V_per_m2": 14.5, "asymmetry": 0.88}, "As1": {"Vzz_1e21_V_per_m2": 13.8, "asymmetry": 0.6, "Vzz_axis": "towards a neighbouring As", "isotope": "75As", "quadrupole_coupling_size_MHz": 104, "highest_NQR_line_MHz": 55.1}, "As2": {"Vzz_1e21_V_per_m2": 5.59, "asymmetry": 0.57, "Vzz_axis": "towards a neighbouring As", "isotope": "75As", "quadrupole_coupling_size_MHz": 42.1, "highest_NQR_line_MHz": 22.1}}}, "structure": {"cell": {"a": 3.295, "b": 11.732, "c": 5.308}, "sites": [["W", "4a", 0, 0.0944, 0], ["As", "4a", 0, 0.2962, 0.209], ["As", "4a", 0, 0.4339, 0.8748]], "relaxed_in": "r²SCAN", "starting_structure": "a calculated one from the Alexandria database"}, "ground_state": {"method": "r²SCAN", "program": "dft", "energy_above_hull_meV_per_atom": 68, "magnetic_order": "none"}, "notes_on_the_results": {"notes": ["By Löwdin's projections, As1's p orbital along the axis of Vzz holds 1.00 electrons, and the two across it 1.22 each on average; As2's p orbital along the axis of Vzz holds 1.05 electrons, and the two across it 1.18 each on average. These counts move charge from anions to cations, so they compare only between sites with like neighbours, and to about 0.03 electron. In our tests such counts followed large changes of a gradient, but not always those of about 10%.", "At W, a coarser mesh of k-points may change the gradient by up to a quarter, or by 0.04 × 10²¹ V/m² where it is small.", "Where the asymmetry is near 1, Vzz's sign and axis say little.", "The remaining notes are on the crystal's structure and ground state.", "Another structure of this formula, one from the Materials Project in space group C2/m, lies 51 meV per atom below the crystal."]}, "run_times": {"this_property": ["r²SCAN single point with electric field gradients (6 atoms, 3,888 k-points): 44 s on 16 vCPUs (Intel Xeon).", "r²SCAN single point with electric field gradients (6 atoms, 1,764 k-points): 46 s on 4 vCPUs (Intel Xeon).", "r²SCAN single point (6 atoms, 900 k-points): 32 s on 4 vCPUs (Intel Xeon).", "Together these used 17 vCPU-minutes."]}}